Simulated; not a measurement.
{"formula": "C15H26O3S", "space_group": "P1", "property": "refractive index and optical absorption", "method": {"name": "r²SCAN+rVV10 by independent particles, moved to HSE06's gap, without excitons, local fields, phonons or spin–orbit coupling", "program": "dft", "known_error": "In our tests on three crystals of molecules or rare-gas atoms the refractive index was 6 to 9% too high, partly because their relaxed cells are denser than the measured ones."}, "notes": ["The onsets rest on HSE06's gap, which is too narrow in such crystals, and leave out excitons, which lower a real edge and so take back much of that error, or reverse it. In our two tests, that gap lay 0.3 and 0.4 eV above the measured edge of absorption.", "Coordinates of k are in the reciprocal axes of the conventional cell.", "The remaining notes are on the crystal's structure and ground state.", "In a crystal of molecules, the gap in r²SCAN+rVV10 was typically 35 to 45% narrower than by G₀W₀ in our tests."], "caution": "The crystal's structure or ground state is in some doubt; see the notes after the results.", "structure": {"cell": {"a": 5.3, "b": 6.236, "c": 11.814, "alpha": 85.74, "beta": 91.07, "gamma": 66.35}, "sites": [["C", "1a", 0, 0, 0], ["C", "1a", -0.0325, 0.2079, 0.0698], ["C", "1a", -0.0108, 0.2473, 0.6821], ["C", "1a", 0.0968, 0.8268, 0.7481], ["C", "1a", 0.0963, 0.0593, 0.7826], ["C", "1a", 0.1578, 0.9378, 0.5445], ["C", "1a", 0.1572, 0.1696, 0.578], ["C", "1a", 0.265, 0.7485, 0.6439], ["C", "1a", 0.4561, 0.626, 0.2664], ["C", "1a", 0.5158, 0.2109, 0.3243], ["C", "1a", 0.4803, 0.4468, 0.3658], ["C", "1a", 0.7217, 0.301, 0.1446], ["C", "1a", 0.6988, 0.5324, 0.1904], ["C", "1a", 0.7537, 0.1207, 0.2451], ["C", "1a", 0.9145, 0.1401, 0.8825], ["H", "1a", -0.0509, 0.0829, 0.2923], ["H", "1a", -0.0535, 0.9639, 0.5185], ["H", "1a", -0.0054, 0.4109, 0.7075], ["H", "1a", 0.2131, 0.8707, 0.0047], ["H", "1a", 0.1559, 0.1916, 0.1154], ["H", "1a", 0.1794, 0.692, 0.8195], ["H", "1a", 0.0745, 0.3064, 0.5073], ["H", "1a", 0.2605, 0.5835, 0.6204], ["H", "1a", 0.2649, 0.6669, 0.2156], ["H", "1a", 0.2824, 0.8813, 0.471], ["H", "1a", 0.3247, 0.2297, 0.2791], ["H", "1a", 0.3696, 0.148, 0.5972], ["H", "1a", 0.4552, 0.4481, 0.0173], ["H", "1a", 0.4732, 0.8803, 0.8522], ["H", "1a", 0.2987, 0.5128, 0.4166], ["H", "1a", 0.4811, 0.7121, 0.6653], ["H", "1a", 0.4435, 0.7909, 0.2973], ["H", "1a", 0.5507, 0.0803, 0.3966], ["H", "1a", 0.677, 0.6622, 0.1194], ["H", "1a", 0.6972, 0.1855, 0.859], ["H", "1a", 0.7675, 0.9565, 0.2131], ["H", "1a", 0.6582, 0.4223, 0.4224], ["H", "1a", 0.8651, 0.912, 0.0241], ["H", "1a", 0.7728, 0.2818, 0.6621], ["H", "1a", 0.8821, 0.8527, 0.73], ["H", "1a", 0.8919, 0.4997, 0.2385], ["O", "1a", 0.3693, 0.0358, 0.8126], ["O", "1a", 0.4741, 0.3341, 0.0815], ["O", "1a", 0.6357, 0.5989, 0.9252], ["S", "1a", 0.9264, 0.4056, 0.9372]], "relaxed_in": "r²SCAN+rVV10", "starting_structure": "a measured one from the Crystallography Open Database"}, "values": {"refractive_index_at_long_wavelengths": 1.63, "electronic_permittivity": 2.67, "refractive_index_at_589_nm": 1.65, "refractive_index_at_589_nm_by_polarisation": {"at 8° from a": 1.63, "at 18° from c": 1.65, "at 39° from b": 1.67}, "birefringence_at_long_wavelengths": 0.041, "birefringence_at_589_nm": 0.045, "abbe_number": 60, "onset_of_direct_absorption_at_1_per_μm_eV": 5.93, "onset_above_band_gap_eV": 0.07, "onset_of_direct_absorption_at_10_per_μm_eV": 6.15, "direct_absorption_at_589_nm_per_μm": 0, "efficiency_of_an_ideal_solar_cell_0.5_μm_thick_by_direct_absorption_percent": 0.0}, "ground_state": {"method": "r²SCAN+rVV10", "program": "dft", "energy_above_hull_meV_per_atom": 114, "magnetic_order": "none"}, "notes_on_the_results": {"notes": ["Every transition is moved up by 1.14 eV, which makes the least direct gap 5.93 eV, as in HSE06. The band gap in HSE06 is 5.86 eV, and without phonons nothing is absorbed between the two.", "The transition across r²SCAN+rVV10's least direct gap, at the zone-boundary point k = (0.5, 0.5, 0), is weak: its Kane energy 2|p|²/m is 0.20 eV, as a mean over polarisations. The first transition at that point whose mean Kane energy is 1 eV or more lies 2.87 eV higher.", "Some polarisation reaches 1 per μm at 5.93 eV, and at 6.83 eV all of them do, a spread of 0.89 eV. The first polarisation lies nearly perpendicular to the ab plane and the last at 24° from c, 29° apart.", "Up to 13 eV, the mean ε₂, smoothed by 0.1 eV, has peaks of 0.48 at 6.2 eV, 0.63 at 7.2 eV and 1.2 at 8.8 eV.", "The remaining notes are on the crystal's structure and ground state.", "The crystal's relaxation moved far from the starting structure.", "Its volume ends 8% smaller than in the measured structure from which it began. The calculation leaves out thermal and zero-point expansion."]}, "run_times": {"this_property": ["HSE06 single point with band energies (45 atoms, 18 k-points, bands at 6 k-points): 35 s on 16 vCPUs (AMD EPYC).", "r²SCAN+rVV10 single point with independent-particle optics (45 atoms, 60 k-points, 30-point k-mesh for the optics, 151 bands, k·p interpolation between the k-points): 40 s on 16 vCPUs (AMD EPYC).", "r²SCAN+rVV10 single point with independent-particle optics (45 atoms, 60 k-points, 1 k-point for the optics, 68 empty bands): 32 s on 16 vCPUs (AMD EPYC).", "Together these used 29 vCPU-minutes."]}}